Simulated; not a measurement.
{"formula": "CaAu2Zn2In", "space_group": "P-3m1", "property": "optical response and colour of a metal", "method": {"name": "r²SCAN", "program": "dft", "known_error": "In our tests on 21 metals, its reflectance near 633 nm missed the measured one by 4 percentage points in the median, but by 19 to 28 in copper, TiN and AuAl₂, and in an earlier test by 38 in VN."}, "notes": ["The spectrum is that of independent particles, without local fields or spin–orbit coupling. The free electrons' damping isn't calculated, but taken as 0.1 eV. The transitions between bands are smeared by 0.1 eV, and their lifetimes, which would smooth peaks and dips, are left out.", "A reflectance is a flat surface's at normal incidence, and the colour is that of its mirror reflection in daylight. They and ε are means over polarisations. The film is free-standing and has that mean ε, and the sunlight is AM1.5G. The sphere is far smaller than the wavelength, and a value for a range is a mean over photon energy. The dip is the lowest clear local minimum from 390 to 750 nm, and its place is only rough.", "r²SCAN puts the filled d bands of Au too high, so any transitions from them begin too low, in a true metal by some tenths of an eV.", "The lowest plasmon is taken as the first energy at which ε₁ rises through zero with an ε₂ under 2, or under 5 if that zero is sharp. The strongest peak of energy loss can lie far higher. Over 8 eV ε₁ often grazes zero, so the plasmon can be many eV wide, and another zero could have counted. Its energy hasn't been tested against measurement."], "structure": {"cell": {"a": 4.48, "c": 6.912}, "sites": [["Ca", "1a", 0, 0, 0], ["Au", "2d", "1/3", "2/3", 0.2807], ["Zn", "2d", "1/3", "2/3", 0.7209], ["In", "1b", 0, 0, 0.5]], "relaxed_in": "r²SCAN", "starting_structure": "a calculated one from the Alexandria database"}, "values": {"unscreened_plasma_energy_of_free_electrons_eV": 6.78, "least_unscreened_plasma_energy_over_polarisations_eV": 5.11, "polarisation_of_plasmon_and_onset": "across c", "lowest_plasmon_eV": 11.0, "interband_onset_eV": null, "reflectance_percent": {"450 nm": 68, "550 nm": 71, "633 nm": 68, "650 nm": 67}, "permittivity_at_633_nm": {"ε1": -12, "ε2": 18}, "dip_in_reflectance": {"wavelength_nm": 410, "reflectance_percent": 62}, "interband_ε2": {"0.5 eV": 73, "0.75 eV": 41, "1 eV": 26, "1.25 eV": 20, "1.5 eV": 21, "2 eV": 17, "3 eV": 9.1, "5 eV": 5.1}, "plasmonic_quality_−ε1/ε2_at_633_nm": 0.68, "colour_CIELAB": {"L*": 87, "a*": -3, "b*": 2, "C*": 3}, "sunlight_absorbed_by_an_opaque_piece_percent": 27, "daylight_through_a_10_nm_film_percent": 24, "width_of_hyperbolic_range_eV": 0.0, "absorption_of_a_small_sphere_in_water_um2_per_um3": {"400 to 700 nm": 16, "700 to 1350 nm": 4.3}, "mean_interband_ε2_from_800_to_2500_nm": 32}, "ground_state": {"method": "r²SCAN", "program": "dft", "energy_above_hull_meV_per_atom": 42, "magnetic_order": "none"}, "notes_on_the_results": {"notes": ["The free electrons' plasma energy is 6.78 eV (7.5 across c and 5.1 along c). The plasmon is given for light polarised across c, where the crystal conducts best. With the transitions between bands, the lowest plasmon lies at 11.00 eV, where that polarisation's ε₁ rises through zero and ε₂, with the free electrons' part, is 1.1.", "Up to 8 eV, the mean ε₂ of the transitions between bands has a local peak of 5.1 at 5.0 eV. For light polarised across c, the ε₂ of the transitions between bands is already over 1 at 0.3 eV, the lowest energy that is looked at, so no onset is given. A clear window, in which it stays under 1 just above the plasmon, is looked for only where the plasmon lies under 5 eV.", "At 633 nm, by axis, ε is −20 + 17i across c and 3.9 + 19i along c. Depending on the polarisation, it reflects 77% across c and 50% along c, a contrast of 27 points.", "Between 0.5 and 5 eV, a small sphere of it in water absorbs with its most prominent peak at 4.15 eV, where its cross-section for each volume is 127 μm² per μm³ and ε is −3.3 + 2.8i for the polarisation that absorbs most. The sphere's plasmon needs ε₁ near −3.5 and a small ε₂.", "From 1.73 eV to 2.14 eV, ε₁ is negative for one polarisation and positive for another. But to count as hyperbolic it has to be larger in size than ε₂ in both, and no such range is 0.05 eV wide. Within that stretch it comes nearest at 1.92 eV, where ε is −20 + 18i across c and 3.9 + 18i along c."]}, "run_times": {"this_property": ["r²SCAN single point with independent-particle optics (6 atoms, 700 k-points, 85 bands, k·p interpolation between the k-points): 49 s on 4 vCPUs (AMD EPYC)."]}}